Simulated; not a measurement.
{"formula": "MgSeO3", "space_group": "Pnma", "property": "point defect", "of": {"defect": "Zn on Mg's site"}, "method": {"name": "r²SCAN supercell at one k-point, searched from several starting structures in PBEsol, corrected for its size, and set against HSE06's band edges", "program": "VASP 6.6.1, with our DFT code for the band edges and the permittivity, and pydefect 0.10.1 for the correction"}, "notes": ["Charges from +2 to −2 were calculated, in a supercell of 80 atoms whose images lie 10.0 Å apart. There, at one mean-value k-point, away from Γ, VASP relaxed 18 defect structures with PBEsol, and then, with r²SCAN, the best at each charge that the defect held. A relaxation stops, often at its first step in the second functional, once it is predicted to gain under 4 meV more in the first or 8 meV in the second, and that gain is counted. One that runs out of steps may have up to 50 meV left. The size correction (after Kumagai and Oba) uses a static permittivity of 7.2 to 10.6 by axis.", "O₂ is taken as no richer than at 1000 K and 1 bar, and all else is at 0 K.", "An electron that might trap itself beside it wasn't sought. Only the nearest neighbours are listed, so longer bonds may be left out. HSE06 often makes so wide a gap too narrow, by a few tenths of an eV or, in the widest, by over 2 eV, so levels may lie further from one edge or both than is given, and one just inside the true gap may be missed. The edges' error also passes into the formation energies of charged states, and of those with a shallow or localised carrier.", "The remaining notes are on the crystal's structure and ground state.", "A real form can lie above another if it is made at high pressure or temperature. DFT can also misrank two forms, as r²SCAN puts rutile above anatase, and hcp Co above bcc.", "The gap in r²SCAN is typically 20 to 30% too narrow, by our tests."], "caution": "Some of these results are doubtful; see the notes after them.", "values": {"host_band_gap_eV": 5.61, "stable_charges": [0], "further_charges_may_be_stable": true, "transition_levels": [], "formation_energy_with_fermi_level_at_valence_band_top_eV": {"0": 0.3}, "formation_energy_with_fermi_level_in_mid_gap_eV": 0.3, "growth_for_these_energies": {"favours_the_defect": "most", "chemical_potentials_from_elements_at_0_K_eV": {"Zn": -2.17, "Mg": -4.97}, "in_equilibrium_with": ["solid ZnSeO₃ from the Materials Project"]}}, "structure": {"cell": {"a": 5.933, "b": 7.663, "c": 5.004}, "sites": [["Mg", "4a", 0, 0, 0], ["Se", "4c", 0.0224, 0.25, 0.4819], ["O", "4c", 0.0691, 0.25, 0.8208], ["O", "8d", 0.1825, 0.0787, 0.3619]], "relaxed_in": "r²SCAN", "starting_structure": "a calculated one from the Materials Project"}, "ground_state": {"method": "r²SCAN", "program": "our DFT code", "energy_above_hull_meV_per_atom": 37, "magnetic_order": "none"}, "notes_on_the_results": {"notes": ["Aligned by the mean electrostatic potential, HSE06's valence-band top lies 0.59 eV below r²SCAN's, and its conduction-band bottom 0.39 eV above r²SCAN's, whose gap is 4.63 eV with the supercell's settings. Unless it is said below, a deep level stays put while those edges move, so its depth changes by that edge's shift.", "At a charge of 0, it has 6 O at 2.09 to 2.21 Å, where Mg had 6 O at 2.09 to 2.19 Å. At a charge of −2, it has 6 O at 1.98 to 2.30 Å, where Mg had 6 O at 2.09 to 2.19 Å. At a charge of +1 the defect has the localised hole. 30% of its orbital is on one Se, with 51% in all on three O nearby. The Se's 3 bonds to O, of 1.73 Å, shorten by 0.05 Å. Farther out, one Zn at 3.22 Å moves most, by 0.15 Å outwards.", "The following capture's numbers are only for information, and aren't settled, since the energy of one of its two charges isn't. At a charge of −2 the defect can capture a hole from the valence-band top, which frees 4.05 eV. The atoms then move, by 4.8 amu^½ Å in mass-weighted distance, and give 1.53 eV to phonons, so the emission peaks at 2.52 eV. Of that relaxation, 0.27 eV is the correction for the cell's size, mostly for the ions' polarisation beyond it. The motion and its forces are only those within the cell. By the forces that set off that motion, the phonons' mean energy is 45 meV, and so the Huang–Rhys factor is 34. That makes the band 0.62 eV wide at half its height in the cold, and 0.74 eV at 300 K. The two states' parabolas cross 1.0 eV up, which is the classical barrier to capture without light. Any error in HSE06's gap passes into these energies. This capture is at the level (−1/−2), 4.05 eV above the valence-band top and 1.56 eV below the conduction-band bottom. That isn't among the levels above, since the state at a charge of −1 misses being stable by 0.30 eV where it comes nearest. In that state, with one unpaired electron and 66% of the atoms' spin on one Se and one O, it has 6 O at 2.00 to 2.27 Å, where Mg had 6 O at 2.09 to 2.19 Å.", "At a charge of −2, but for the move of the conduction-band bottom to HSE06's, electrons are bound hardly more deeply than in the perfect crystal, if at all, and may lie on the host. So that charge isn't counted. A hole traps itself beside it by 0.49 eV, and in the perfect crystal by 0.47 eV, so the defect hardly binds it, and the energy and levels at a charge of +1 aren't counted. Whether a charge more negative than 0 is stable isn't known, since that turns on an energy that this method can't give.", "These numbers aren't settled, and are only for information. With the Fermi level at the valence-band top, the formation energy came out at 1.46 eV at a charge of +2, −0.19 eV at +1, 4.96 eV at −1 and 9.01 eV at −2. A localised carrier's energy is from an orbital of the distorted cell without it, and moves with its band edge from r²SCAN to HSE06. Counted from the valence-band top, the runs put the level (+1/0) at 0.49 eV and the level (0/−2) at 4.36 eV.", "The remaining notes are on the crystal's structure and ground state.", "The crystal lies 37 meV per atom above another structure of this formula, one built by analogy with a form of NiSeO₃, in space group C2/c."], "on_the_method": {"known_error": "This sort of defect wasn't checked systematically, but donors' levels deeper than 0.1 eV were 0.4 eV from measured ones on average, and anion vacancies' 0.6 eV; formation energies were 0.5 eV off for Schottky and Frenkel pairs, nearly all in halides, and a like calculation of neutral oxygen vacancies was 0.8 eV off."}}, "run_times": {"this_property": ["Our DFT code, r²SCAN single point (20 atoms, 54 k-points): 10 s on 4 vCPUs (AMD EPYC).", "Our DFT code, HSE06 single point with band energies (20 atoms, 24 k-points, bands at 2 k-points): 53 s on 16 vCPUs (AMD EPYC).", "Our DFT code, r²SCAN single point with band energies (20 atoms, 96 k-points, bands at 4 k-points): 14 s on 4 vCPUs (AMD EPYC).", "Our DFT code, r²SCAN DFPT Γ-point phonons, permittivity and Born charges with their ground state (20 atoms, 54 k-points, further k-points of its own for the field's response): 34 s on 16 vCPUs (AMD EPYC).", "pydefect, finite-size charge corrections, 25 runs: 2 to 5 s each on 4 vCPUs (AMD EPYC), summing to 61 s.", "Its runs, timed or not, include those on the perfect crystal, and any on an element, but not those behind its hull of competing phases."]}}